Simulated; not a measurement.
{"material": "amorphous Zr₀.₆Hf₀.₄O₂ on GaN", "family": "amorphous insulators on GaN and silicon carbide", "design": {"channel": "GaN", "host": "Zr", "guest": "Hf", "share": 0.4, "nitrogen": 0}, "what": "one periodic stack of amorphous Zr₀.₆Hf₀.₄O₂ and GaN(0001), with two interfaces", "formula": "Ga120Hf14Zr21H18N120O79", "method": "Quenched from the melt with the learned potential PET-MAD, and partly relaxed in r²SCAN with the channel's inner planes held. The barriers use this stack's line-up, HSE06 edges for the channel, and dielectric-dependent PBE0 edges for the vibrating glass. The channel is two mirrored halves, whose backs are capped with hydrogen and face each other across a gap.", "check_against_measurements": {"summary": "Barriers for holes were compared with 18 photoemission values from three groups, mostly of simple oxides on GaN. A change of insulator within one group's values was 0.63 eV off, against 1.03 eV for predicting no change, but among the metal oxides alone it was hardly better than predicting no change. Barriers for electrons failed the same check (1.6 eV off, no better than no change), and oxynitrides, the interface's own dipole and the other properties are unchecked.", "properties": {"barrier for holes": {"bar": "missed, with an error in a change of 0.63 eV, where 0.5 was allowed and predicting no change gives 1.03", "least_change_taken_as_resolved": "0.65 eV"}}, "failed": {"barrier for electrons": "an error in a change of 1.63 eV, against a bar of 0.50 and 1.60 for predicting no change"}}, "known_limit": "Against 12 measured cases on GaN and SiC, ten of this method's conduction edges were within about 0.8 eV, as often high as low. MgO's was about 3 eV too low, and that of an oxide of Al and Ti 1.5 eV too high. So a change in the barrier for electrons between insulators was no better than predicting none.", "caveats": ["By our own rule, a cell is partly crystallised if its cations' strongest Bragg peak is over half a perfect crystal's. Glassy ones have 0.15 to 0.4 of it, and some lie between.", "The hybrid's gaps of these glasses can miss those of real films by about 2 eV either way. Silica's is 9.9 eV against a measured 8.9 (Afanas'ev and Stesmans, 2000), and MgO's barriers on GaN are 2.3 eV for holes and 0.1 for electrons, against a measured 1.2 and 2.8 (Supardan and colleagues, 2019)."], "against_photoemission": "This very pair wasn't compared. In the check's ZrO₂ on GaN, the insulator's conduction edge over the channel's valence edge is 0.32 eV below one group's measured value, and the barrier for holes is 0.75 eV above one group's measured value. This design may miss by another amount.", "quench_ps": 13.8, "partly_crystallised": false, "strongest_bragg_peak_of_the_cations": 0.219, "barriers_ev": {"electrons": 1.412, "holes": 1.066}, "r2scan_gap_at_one_k_point_ev": 2.345, "largest_force_left_ev_angstrom": 0.15, "structure_from_learned_potential": {"lattice_angstrom": [[9.567, 5.524, 0.0], [-9.567, 5.524, 0.0], [0.0, 0.0, 44.664]], "sites_fractional": [["Ga", 0.9973, 0.4942, 0.6279], ["Ga", 0.1665, 0.8292, 0.6275], ["Ga", 0.9949, 0.9919, 0.6287], ["Ga", 0.1638, 0.3259, 0.6273], ["Ga", 0.3301, 0.6626, 0.6281], ["Ga", 0.3307, 0.164, 0.6284], ["Ga", 0.4966, 0.4953, 0.628], ["Ga", 0.6655, 0.8277, 0.6293], ["Ga", 0.4963, 0.9959, 0.6274], ["Ga", 0.6667, 0.3302, 0.6273], ["Ga", 0.831, 0.6628, 0.6279], ["Ga", 0.8293, 0.1601, 0.6283], ["N", 0.1637, 0.6619, 0.6136], ["N", 0.3296, 0.9975, 0.6134], ["N", 0.1627, 0.1595, 0.6142], ["N", 0.33, 0.496, 0.6139], ["N", 0.4986, 0.8289, 0.6148], ["N", 0.4986, 0.3296, 0.6139], ["N", 0.6645, 0.6623, 0.6136], ["N", 0.8303, 0.9936, 0.6136], ["N", 0.6636, 0.162, 0.6135], ["N", 0.8324, 0.4969, 0.6138], ["N", 0.9993, 0.828, 0.6138], ["N", 0.9971, 0.3271, 0.6138], ["Ga", 0.1662, 0.6661, 0.57], ["Ga", 0.3327, 0.9999, 0.5699], ["Ga", 0.166, 0.1653, 0.5702], ["Ga", 0.3331, 0.4997, 0.5701], ["Ga", 0.5004, 0.8327, 0.5705], ["Ga", 0.4999, 0.3329, 0.5702], ["Ga", 0.6666, 0.6665, 0.5702], ["Ga", 0.833, 0.999, 0.5703], ["Ga", 0.6666, 0.1661, 0.57], ["Ga", 0.8334, 0.4999, 0.57], ["Ga", 1.0, 0.8328, 0.5702], ["Ga", 0.9995, 0.3323, 0.5701], ["N", 0.0, 0.5, 0.5557], ["N", 0.1667, 0.8333, 0.5557], ["N", 0.0, 0.0, 0.5557], ["N", 0.1667, 0.3333, 0.5557], ["N", 0.3333, 0.6667, 0.5557], ["N", 0.3333, 0.1667, 0.5557], ["N", 0.5, 0.5, 0.5557], ["N", 0.6667, 0.8333, 0.5557], ["N", 0.5, 0.0, 0.5557], ["N", 0.6667, 0.3333, 0.5557], ["N", 0.8333, 0.6667, 0.5557], ["N", 0.8333, 0.1667, 0.5557], ["Ga", 0.0, 0.5, 0.5119], ["Ga", 0.1667, 0.8333, 0.5119], ["Ga", 0.0, 0.0, 0.5119], ["Ga", 0.1667, 0.3333, 0.5119], ["Ga", 0.3333, 0.6667, 0.5119], ["Ga", 0.3333, 0.1667, 0.5119], ["Ga", 0.5, 0.5, 0.5119], ["Ga", 0.6667, 0.8333, 0.5119], ["Ga", 0.5, 0.0, 0.5119], ["Ga", 0.6667, 0.3333, 0.5119], ["Ga", 0.8333, 0.6667, 0.5119], ["Ga", 0.8333, 0.1667, 0.5119], ["N", 0.1667, 0.6667, 0.4976], ["N", 0.3333, 1.0, 0.4976], ["N", 0.1667, 0.1667, 0.4976], ["N", 0.3333, 0.5, 0.4976], ["N", 0.5, 0.8333, 0.4976], ["N", 0.5, 0.3333, 0.4976], ["N", 0.6667, 0.6667, 0.4976], ["N", 0.8333, 1.0, 0.4976], ["N", 0.6667, 0.1667, 0.4976], ["N", 0.8333, 0.5, 0.4976], ["N", 0.0, 0.8333, 0.4976], ["N", 1.0, 0.3333, 0.4976], ["Ga", 0.1667, 0.6667, 0.4537], ["Ga", 0.3333, 1.0, 0.4537], ["Ga", 0.1667, 0.1667, 0.4537], ["Ga", 0.3333, 0.5, 0.4537], ["Ga", 0.5, 0.8333, 0.4537], ["Ga", 0.5, 0.3333, 0.4537], ["Ga", 0.6667, 0.6667, 0.4537], ["Ga", 0.8333, 1.0, 0.4537], ["Ga", 0.6667, 0.1667, 0.4537], ["Ga", 0.8333, 0.5, 0.4537], ["Ga", 0.0, 0.8333, 0.4537], ["Ga", 1.0, 0.3333, 0.4537], ["N", 0.0, 0.5, 0.4394], ["N", 0.1667, 0.8333, 0.4394], ["N", 0.0, 0.0, 0.4394], ["N", 0.1667, 0.3333, 0.4394], ["N", 0.3333, 0.6667, 0.4394], ["N", 0.3333, 0.1667, 0.4394], ["N", 0.5, 0.5, 0.4394], ["N", 0.6667, 0.8333, 0.4394], ["N", 0.5, 0.0, 0.4394], ["N", 0.6667, 0.3333, 0.4394], ["N", 0.8333, 0.6667, 0.4394], ["N", 0.8333, 0.1667, 0.4394], ["Ga", 0.0, 0.5, 0.3956], ["Ga", 0.1667, 0.8333, 0.3956], ["Ga", 0.0, 0.0, 0.3956], ["Ga", 0.1667, 0.3333, 0.3956], ["Ga", 0.3333, 0.6667, 0.3956], ["Ga", 0.3333, 0.1667, 0.3956], ["Ga", 0.5, 0.5, 0.3956], ["Ga", 0.6667, 0.8333, 0.3956], ["Ga", 0.5, 0.0, 0.3956], ["Ga", 0.6667, 0.3333, 0.3956], ["Ga", 0.8333, 0.6667, 0.3956], ["Ga", 0.8333, 0.1667, 0.3956], ["N", 0.1667, 0.6667, 0.3813], ["N", 0.3333, 1.0, 0.3813], ["N", 0.1667, 0.1667, 0.3813], ["N", 0.3333, 0.5, 0.3813], ["N", 0.5, 0.8333, 0.3813], ["N", 0.5, 0.3333, 0.3813], ["N", 0.6667, 0.6667, 0.3813], ["N", 0.8333, 1.0, 0.3813], ["N", 0.6667, 0.1667, 0.3813], ["N", 0.8333, 0.5, 0.3813], ["N", 0.0, 0.8333, 0.3813], ["N", 1.0, 0.3333, 0.3813], ["H", 0.3333, 1.0, 0.3584], ["H", 0.1667, 0.1667, 0.3584], ["H", 0.3333, 0.5, 0.3584], ["H", 0.5, 0.8333, 0.3584], ["H", 0.6667, 0.6667, 0.3584], ["H", 0.6667, 0.1667, 0.3584], ["H", 0.8333, 0.5, 0.3584], ["H", 0.0, 0.8333, 0.3584], ["H", 1.0, 0.3333, 0.3584], ["Ga", 0.9984, 0.5019, 0.9984], ["Ga", 0.1649, 0.831, 0.0011], ["Ga", 0.0015, 0.0046, 0.9993], ["Ga", 0.1718, 0.3355, 0.999], ["Ga", 0.3361, 0.6704, 0.9998], ["Ga", 0.332, 0.163, 0.0002], ["Ga", 0.5028, 0.5037, 0.0004], ["Ga", 0.6689, 0.8337, 0.999], ["Ga", 0.5058, 0.0053, 0.0014], ["Ga", 0.664, 0.3366, 0.0007], ["Ga", 0.8372, 0.6698, 0.9987], ["Ga", 0.8384, 0.1714, 0.9999], ["N", 0.1664, 0.6639, 0.0142], ["N", 0.3335, 0.9981, 0.0147], ["N", 0.1669, 0.1676, 0.0143], ["N", 0.335, 0.5032, 0.0138], ["N", 0.5042, 0.8356, 0.0144], ["N", 0.497, 0.3341, 0.0145], ["N", 0.6705, 0.6683, 0.0139], ["N", 0.8327, 0.0021, 0.0136], ["N", 0.6724, 0.1724, 0.0144], ["N", 0.8335, 0.5031, 0.0142], ["N", 0.0014, 0.8379, 0.014], ["N", 0.0052, 0.3381, 0.0133], ["Ga", 0.1665, 0.6656, 0.0579], ["Ga", 0.3332, 0.9998, 0.0583], ["Ga", 0.1666, 0.1667, 0.0579], ["Ga", 0.3333, 0.5003, 0.0578], ["Ga", 0.5008, 0.8334, 0.058], ["Ga", 0.4995, 0.3334, 0.0581], ["Ga", 0.6676, 0.667, 0.0578], ["Ga", 0.833, 0.0001, 0.0577], ["Ga", 0.6679, 0.1677, 0.0582], ["Ga", 0.8338, 0.5008, 0.0578], ["Ga", 0.0, 0.8341, 0.0579], ["Ga", 0.0012, 0.3345, 0.0575], ["N", 0.0, 0.5, 0.0725], ["N", 0.1667, 0.8333, 0.0725], ["N", 0.0, 0.0, 0.0725], ["N", 0.1667, 0.3333, 0.0725], ["N", 0.3333, 0.6667, 0.0725], ["N", 0.3333, 0.1667, 0.0725], ["N", 0.5, 0.5, 0.0725], ["N", 0.6667, 0.8333, 0.0725], ["N", 0.5, 0.0, 0.0725], ["N", 0.6667, 0.3333, 0.0725], ["N", 0.8333, 0.6667, 0.0725], ["N", 0.8333, 0.1667, 0.0725], ["Ga", 0.0, 0.5, 0.1163], ["Ga", 0.1667, 0.8333, 0.1163], ["Ga", 0.0, 0.0, 0.1163], ["Ga", 0.1667, 0.3333, 0.1163], ["Ga", 0.3333, 0.6667, 0.1163], ["Ga", 0.3333, 0.1667, 0.1163], ["Ga", 0.5, 0.5, 0.1163], ["Ga", 0.6667, 0.8333, 0.1163], ["Ga", 0.5, 0.0, 0.1163], ["Ga", 0.6667, 0.3333, 0.1163], ["Ga", 0.8333, 0.6667, 0.1163], ["Ga", 0.8333, 0.1667, 0.1163], ["N", 0.1667, 0.6667, 0.1306], ["N", 0.3333, 1.0, 0.1306], ["N", 0.1667, 0.1667, 0.1306], ["N", 0.3333, 0.5, 0.1306], ["N", 0.5, 0.8333, 0.1306], ["N", 0.5, 0.3333, 0.1306], ["N", 0.6667, 0.6667, 0.1306], ["N", 0.8333, 1.0, 0.1306], ["N", 0.6667, 0.1667, 0.1306], ["N", 0.8333, 0.5, 0.1306], ["N", 0.0, 0.8333, 0.1306], ["N", 1.0, 0.3333, 0.1306], ["Ga", 0.1667, 0.6667, 0.1744], ["Ga", 0.3333, 1.0, 0.1744], ["Ga", 0.1667, 0.1667, 0.1744], ["Ga", 0.3333, 0.5, 0.1744], ["Ga", 0.5, 0.8333, 0.1744], ["Ga", 0.5, 0.3333, 0.1744], ["Ga", 0.6667, 0.6667, 0.1744], ["Ga", 0.8333, 1.0, 0.1744], ["Ga", 0.6667, 0.1667, 0.1744], ["Ga", 0.8333, 0.5, 0.1744], ["Ga", 0.0, 0.8333, 0.1744], ["Ga", 1.0, 0.3333, 0.1744], ["N", 0.0, 0.5, 0.1888], ["N", 0.1667, 0.8333, 0.1888], ["N", 0.0, 0.0, 0.1888], ["N", 0.1667, 0.3333, 0.1888], ["N", 0.3333, 0.6667, 0.1888], ["N", 0.3333, 0.1667, 0.1888], ["N", 0.5, 0.5, 0.1888], ["N", 0.6667, 0.8333, 0.1888], ["N", 0.5, 0.0, 0.1888], ["N", 0.6667, 0.3333, 0.1888], ["N", 0.8333, 0.6667, 0.1888], ["N", 0.8333, 0.1667, 0.1888], ["Ga", 0.0, 0.5, 0.2326], ["Ga", 0.1667, 0.8333, 0.2326], ["Ga", 0.0, 0.0, 0.2326], ["Ga", 0.1667, 0.3333, 0.2326], ["Ga", 0.3333, 0.6667, 0.2326], ["Ga", 0.3333, 0.1667, 0.2326], ["Ga", 0.5, 0.5, 0.2326], ["Ga", 0.6667, 0.8333, 0.2326], ["Ga", 0.5, 0.0, 0.2326], ["Ga", 0.6667, 0.3333, 0.2326], ["Ga", 0.8333, 0.6667, 0.2326], ["Ga", 0.8333, 0.1667, 0.2326], ["N", 0.1667, 0.6667, 0.2469], ["N", 0.3333, 1.0, 0.2469], ["N", 0.1667, 0.1667, 0.2469], ["N", 0.3333, 0.5, 0.2469], ["N", 0.5, 0.8333, 0.2469], ["N", 0.5, 0.3333, 0.2469], ["N", 0.6667, 0.6667, 0.2469], ["N", 0.8333, 1.0, 0.2469], ["N", 0.6667, 0.1667, 0.2469], ["N", 0.8333, 0.5, 0.2469], ["N", 0.0, 0.8333, 0.2469], ["N", 1.0, 0.3333, 0.2469], ["H", 0.3333, 1.0, 0.2698], ["H", 0.1667, 0.1667, 0.2698], ["H", 0.3333, 0.5, 0.2698], ["H", 0.5, 0.8333, 0.2698], ["H", 0.6667, 0.6667, 0.2698], ["H", 0.6667, 0.1667, 0.2698], ["H", 0.8333, 0.5, 0.2698], ["H", 0.0, 0.8333, 0.2698], ["H", 1.0, 0.3333, 0.2698], ["O", 0.3287, 0.1608, 0.9592], ["Zr", 0.3766, 0.3253, 0.9353], ["O", 0.6751, 0.8086, 0.9572], ["O", 0.6707, 0.9734, 0.7265], ["Zr", 0.8498, 0.8417, 0.9295], ["O", 0.1631, 0.7977, 0.9602], ["O", 0.1845, 0.3212, 0.9572], ["Hf", 0.8754, 0.3344, 0.8672], ["O", 0.0003, 0.1466, 0.7164], ["O", 0.1508, 0.0052, 0.714], ["O", 0.1435, 0.4582, 0.7732], ["O", 0.2426, 0.3915, 0.7245], ["Hf", 0.4512, 0.997, 0.8193], ["O", 0.3333, 0.9672, 0.8975], ["Zr", 0.787, 0.3157, 0.936], ["O", 0.024, 0.1581, 0.7998], ["O", 0.768, 0.8924, 0.8457], ["Zr", 0.766, 0.7116, 0.8607], ["O", 0.8827, 0.0203, 0.9047], ["O", 0.304, 0.6587, 0.6697], ["O", 0.2716, 0.5948, 0.859], ["O", 0.8834, 0.4613, 0.903], ["Zr", 0.6206, 0.0811, 0.7542], ["Zr", 0.6991, 0.9783, 0.8801], ["O", 0.2006, 0.3849, 0.8269], ["O", 0.5998, 0.5352, 0.852], ["O", 0.1887, 0.8162, 0.7325], ["Hf", 0.0816, 0.6072, 0.7508], ["O", 0.6759, 0.3204, 0.669], ["O", 0.4409, 0.0043, 0.7214], ["O", 0.5543, 0.6162, 0.7367], ["Hf", 0.5292, 0.3311, 0.8614], ["O", 0.2631, 0.834, 0.8364], ["O", 0.0457, 0.3243, 0.8899], ["O", 0.0748, 0.93, 0.8548], ["O", 0.407, 0.2326, 0.7273], ["Zr", 0.6487, 0.6331, 0.695], ["O", 0.1751, 0.702, 0.9063], ["O", 0.8373, 0.8126, 0.7191], ["O", 0.6238, 0.017, 0.7986], ["O", 0.9942, 0.4713, 0.6692], ["Hf", 0.5012, 0.6756, 0.9314], ["O", 0.4934, 0.5119, 0.9583], ["O", 0.3764, 0.6628, 0.7925], ["O", 0.7259, 0.3699, 0.8481], ["O", 0.687, 0.4888, 0.7183], ["O", 0.1735, 0.324, 0.6692], ["Hf", 0.1915, 0.5613, 0.8156], ["Hf", 0.9966, 0.6598, 0.9273], ["O", 0.81, 0.1281, 0.6684], ["Zr", 0.5033, 0.1709, 0.6934], ["O", 0.4928, 0.3021, 0.9037], ["Hf", 0.8137, 0.0418, 0.8093], ["Zr", 0.2397, 0.0072, 0.7554], ["O", 0.6298, 0.3039, 0.7859], ["O", 0.6695, 0.7695, 0.899], ["O", 0.3648, 0.7005, 0.9582], ["O", 0.8552, 0.691, 0.8979], ["Zr", 0.8319, 0.4274, 0.703], ["O", 0.9774, 0.0193, 0.9581], ["Zr", 0.3699, 0.5538, 0.7578], ["Hf", 0.1634, 0.4758, 0.6926], ["O", 0.4617, 0.9895, 0.668], ["Zr", 0.5676, 0.3929, 0.7565], ["O", 0.8685, 0.2062, 0.9574], ["Hf", 0.8055, 0.4718, 0.8067], ["Hf", 0.3203, 0.8254, 0.698], ["O", 0.4703, 0.1499, 0.8415], ["Zr", 0.0877, 0.8343, 0.8173], ["Zr", 0.8144, 0.9962, 0.6963], ["O", 0.319, 0.2702, 0.8509], ["O", 0.8323, 0.6629, 0.6697], ["O", 0.3973, 0.3959, 0.7794], ["O", 0.6731, 0.8133, 0.6711], ["O", 0.5205, 0.9176, 0.8541], ["O", 0.0615, 0.8925, 0.9184], ["O", 0.2285, 0.0415, 0.8029], ["O", 0.6732, 0.2501, 0.7256], ["O", 0.1301, 0.6894, 0.7926], ["Zr", 0.2348, 0.2349, 0.8055], ["O", 0.0246, 0.8475, 0.7725], ["O", 0.1973, 0.2062, 0.9052], ["Zr", 0.0314, 0.2522, 0.7557], ["O", 0.4167, 0.0172, 0.775], ["O", 0.6538, 0.3365, 0.9596], ["O", 0.1805, 0.1688, 0.7579], ["O", 0.7058, 0.5653, 0.7818], ["Zr", 0.2152, 0.2076, 0.7047], ["Zr", 0.239, 0.3911, 0.8726], ["O", 0.8937, 0.4856, 0.7678], ["O", 0.7379, 0.1774, 0.8996], ["O", 0.9798, 0.9652, 0.6697], ["O", 0.3421, 0.1807, 0.6702], ["O", 0.9634, 0.4979, 0.9571], ["O", 0.5067, 0.0119, 0.9605], ["O", 0.8662, 0.6973, 0.9575], ["O", 0.8133, 0.1433, 0.848], ["O", 0.8851, 0.6781, 0.8263], ["O", 0.474, 0.8274, 0.9086], ["Hf", 0.3289, 0.7856, 0.875], ["O", 0.2719, 0.6421, 0.7254], ["Zr", 0.8168, 0.7559, 0.7635], ["Zr", 0.0176, 0.1886, 0.931], ["Zr", 0.3472, 0.8754, 0.9387], ["O", 0.8349, 0.1702, 0.7687], ["O", 0.0008, 0.4084, 0.7232], ["O", 0.3818, 0.4994, 0.9052], ["O", 0.1671, 0.82, 0.6702], ["Hf", 0.0083, 0.8176, 0.6957], ["O", 0.9773, 0.4577, 0.8298], ["Hf", 0.1896, 0.0227, 0.8901], ["O", 0.7733, 0.8758, 0.7842], ["O", 0.9623, 0.6286, 0.7162], ["O", 0.5022, 0.5043, 0.6688]]}, "structure_after_r2scan": {"lattice_angstrom": [[9.567, 5.524, 0.0], [-9.567, 5.524, 0.0], [0.0, 0.0, 44.664]], "sites_fractional": [["Ga", 0.997, 0.4952, 0.6279], ["Ga", 0.1655, 0.8298, 0.6274], ["Ga", 0.9942, 0.9921, 0.6292], ["Ga", 0.1634, 0.327, 0.6276], ["Ga", 0.3301, 0.6637, 0.6281], ["Ga", 0.3306, 0.1652, 0.6289], ["Ga", 0.4966, 0.4963, 0.6281], ["Ga", 0.6655, 0.828, 0.6295], ["Ga", 0.4964, 0.9975, 0.6278], ["Ga", 0.6665, 0.3308, 0.6271], ["Ga", 0.831, 0.6631, 0.6286], ["Ga", 0.8288, 0.1603, 0.6284], ["N", 0.1636, 0.6628, 0.6136], ["N", 0.3295, 0.9986, 0.6137], ["N", 0.1625, 0.1603, 0.6145], ["N", 0.3298, 0.4969, 0.614], ["N", 0.4988, 0.8302, 0.615], ["N", 0.4982, 0.3302, 0.614], ["N", 0.665, 0.6629, 0.6138], ["N", 0.8302, 0.9939, 0.6138], ["N", 0.6637, 0.1627, 0.6136], ["N", 0.8324, 0.4977, 0.6139], ["N", 0.9983, 0.8284, 0.6141], ["N", 0.9967, 0.3279, 0.614], ["Ga", 0.1662, 0.6662, 0.57], ["Ga", 0.3328, 0.0002, 0.5701], ["Ga", 0.166, 0.1654, 0.5705], ["Ga", 0.3331, 0.4998, 0.5702], ["Ga", 0.5005, 0.833, 0.5706], ["Ga", 0.4997, 0.333, 0.5703], ["Ga", 0.6668, 0.6666, 0.5703], ["Ga", 0.8329, 0.999, 0.5704], ["Ga", 0.6665, 0.1661, 0.57], ["Ga", 0.8334, 0.5002, 0.5701], ["Ga", 0.9997, 0.8328, 0.5703], ["Ga", 0.9994, 0.3324, 0.5703], ["N", 0.0, 0.5, 0.5557], ["N", 0.1667, 0.8333, 0.5557], ["N", 0.0, 0.0, 0.5557], ["N", 0.1667, 0.3333, 0.5557], ["N", 0.3333, 0.6667, 0.5557], ["N", 0.3333, 0.1667, 0.5557], ["N", 0.5, 0.5, 0.5557], ["N", 0.6667, 0.8333, 0.5557], ["N", 0.5, 0.0, 0.5557], ["N", 0.6667, 0.3333, 0.5557], ["N", 0.8333, 0.6667, 0.5557], ["N", 0.8333, 0.1667, 0.5557], ["Ga", 0.0, 0.5, 0.5119], ["Ga", 0.1667, 0.8333, 0.5119], ["Ga", 0.0, 0.0, 0.5119], ["Ga", 0.1667, 0.3333, 0.5119], ["Ga", 0.3333, 0.6667, 0.5119], ["Ga", 0.3333, 0.1667, 0.5119], ["Ga", 0.5, 0.5, 0.5119], ["Ga", 0.6667, 0.8333, 0.5119], ["Ga", 0.5, 0.0, 0.5119], ["Ga", 0.6667, 0.3333, 0.5119], ["Ga", 0.8333, 0.6667, 0.5119], ["Ga", 0.8333, 0.1667, 0.5119], ["N", 0.1667, 0.6667, 0.4976], ["N", 0.3333, 1.0, 0.4976], ["N", 0.1667, 0.1667, 0.4976], ["N", 0.3333, 0.5, 0.4976], ["N", 0.5, 0.8333, 0.4976], ["N", 0.5, 0.3333, 0.4976], ["N", 0.6667, 0.6667, 0.4976], ["N", 0.8333, 1.0, 0.4976], ["N", 0.6667, 0.1667, 0.4976], ["N", 0.8333, 0.5, 0.4976], ["N", 0.0, 0.8333, 0.4976], ["N", 1.0, 0.3333, 0.4976], ["Ga", 0.1667, 0.6667, 0.4537], ["Ga", 0.3333, 1.0, 0.4537], ["Ga", 0.1667, 0.1667, 0.4537], ["Ga", 0.3333, 0.5, 0.4537], ["Ga", 0.5, 0.8333, 0.4537], ["Ga", 0.5, 0.3333, 0.4537], ["Ga", 0.6667, 0.6667, 0.4537], ["Ga", 0.8333, 1.0, 0.4537], ["Ga", 0.6667, 0.1667, 0.4537], ["Ga", 0.8333, 0.5, 0.4537], ["Ga", 0.0, 0.8333, 0.4537], ["Ga", 1.0, 0.3333, 0.4537], ["N", 0.0, 0.5, 0.4394], ["N", 0.1667, 0.8333, 0.4394], ["N", 0.0, 0.0, 0.4394], ["N", 0.1667, 0.3333, 0.4394], ["N", 0.3333, 0.6667, 0.4394], ["N", 0.3333, 0.1667, 0.4394], ["N", 0.5, 0.5, 0.4394], ["N", 0.6667, 0.8333, 0.4394], ["N", 0.5, 0.0, 0.4394], ["N", 0.6667, 0.3333, 0.4394], ["N", 0.8333, 0.6667, 0.4394], ["N", 0.8333, 0.1667, 0.4394], ["Ga", 0.0, 0.5, 0.3956], ["Ga", 0.1667, 0.8333, 0.3956], ["Ga", 0.0, 0.0, 0.3956], ["Ga", 0.1667, 0.3333, 0.3956], ["Ga", 0.3333, 0.6667, 0.3956], ["Ga", 0.3333, 0.1667, 0.3956], ["Ga", 0.5, 0.5, 0.3956], ["Ga", 0.6667, 0.8333, 0.3956], ["Ga", 0.5, 0.0, 0.3956], ["Ga", 0.6667, 0.3333, 0.3956], ["Ga", 0.8333, 0.6667, 0.3956], ["Ga", 0.8333, 0.1667, 0.3956], ["N", 0.1667, 0.6667, 0.3813], ["N", 0.3333, 1.0, 0.3813], ["N", 0.1667, 0.1667, 0.3813], ["N", 0.3333, 0.5, 0.3813], ["N", 0.5, 0.8333, 0.3813], ["N", 0.5, 0.3333, 0.3813], ["N", 0.6667, 0.6667, 0.3813], ["N", 0.8333, 1.0, 0.3813], ["N", 0.6667, 0.1667, 0.3813], ["N", 0.8333, 0.5, 0.3813], ["N", 0.0, 0.8333, 0.3813], ["N", 1.0, 0.3333, 0.3813], ["H", 0.3333, 1.0, 0.3584], ["H", 0.1667, 0.1667, 0.3584], ["H", 0.3333, 0.5, 0.3584], ["H", 0.5, 0.8333, 0.3584], ["H", 0.6667, 0.6667, 0.3584], ["H", 0.6667, 0.1667, 0.3584], ["H", 0.8333, 0.5, 0.3584], ["H", 0.0, 0.8333, 0.3584], ["H", 1.0, 0.3333, 0.3584], ["Ga", 0.9997, 0.5042, 0.9985], ["Ga", 0.1664, 0.8336, 0.0011], ["Ga", 0.0026, 0.007, 0.9993], ["Ga", 0.1729, 0.3377, 0.9991], ["Ga", 0.3373, 0.6725, 0.9997], ["Ga", 0.3337, 0.1661, 0.0004], ["Ga", 0.5042, 0.5059, 0.0004], ["Ga", 0.6701, 0.8357, 0.9991], ["Ga", 0.5069, 0.0071, 0.0017], ["Ga", 0.6655, 0.3388, 0.0009], ["Ga", 0.8388, 0.6723, 0.9986], ["Ga", 0.8395, 0.1738, 0.9998], ["N", 0.1679, 0.6663, 0.0142], ["N", 0.3349, 0.0007, 0.0148], ["N", 0.1682, 0.1699, 0.0144], ["N", 0.3365, 0.5054, 0.0139], ["N", 0.5055, 0.8374, 0.0145], ["N", 0.4987, 0.3367, 0.0147], ["N", 0.672, 0.6704, 0.014], ["N", 0.8338, 0.0044, 0.0137], ["N", 0.6738, 0.1746, 0.0145], ["N", 0.8352, 0.5057, 0.0143], ["N", 0.0029, 0.8403, 0.014], ["N", 0.0064, 0.3403, 0.0134], ["Ga", 0.1666, 0.6658, 0.0579], ["Ga", 0.3332, 0.0001, 0.0583], ["Ga", 0.1666, 0.167, 0.0579], ["Ga", 0.3334, 0.5005, 0.0578], ["Ga", 0.501, 0.8335, 0.058], ["Ga", 0.4997, 0.3338, 0.0582], ["Ga", 0.6678, 0.6672, 0.0577], ["Ga", 0.8331, 0.0005, 0.0577], ["Ga", 0.6681, 0.1679, 0.0582], ["Ga", 0.8339, 0.5013, 0.0578], ["Ga", 0.0001, 0.8344, 0.0578], ["Ga", 0.0014, 0.3349, 0.0575], ["N", 0.0, 0.5, 0.0725], ["N", 0.1667, 0.8333, 0.0725], ["N", 0.0, 0.0, 0.0725], ["N", 0.1667, 0.3333, 0.0725], ["N", 0.3333, 0.6667, 0.0725], ["N", 0.3333, 0.1667, 0.0725], ["N", 0.5, 0.5, 0.0725], ["N", 0.6667, 0.8333, 0.0725], ["N", 0.5, 0.0, 0.0725], ["N", 0.6667, 0.3333, 0.0725], ["N", 0.8333, 0.6667, 0.0725], ["N", 0.8333, 0.1667, 0.0725], ["Ga", 0.0, 0.5, 0.1163], ["Ga", 0.1667, 0.8333, 0.1163], ["Ga", 0.0, 0.0, 0.1163], ["Ga", 0.1667, 0.3333, 0.1163], ["Ga", 0.3333, 0.6667, 0.1163], ["Ga", 0.3333, 0.1667, 0.1163], ["Ga", 0.5, 0.5, 0.1163], ["Ga", 0.6667, 0.8333, 0.1163], ["Ga", 0.5, 0.0, 0.1163], ["Ga", 0.6667, 0.3333, 0.1163], ["Ga", 0.8333, 0.6667, 0.1163], ["Ga", 0.8333, 0.1667, 0.1163], ["N", 0.1667, 0.6667, 0.1306], ["N", 0.3333, 1.0, 0.1306], ["N", 0.1667, 0.1667, 0.1306], ["N", 0.3333, 0.5, 0.1306], ["N", 0.5, 0.8333, 0.1306], ["N", 0.5, 0.3333, 0.1306], ["N", 0.6667, 0.6667, 0.1306], ["N", 0.8333, 1.0, 0.1306], ["N", 0.6667, 0.1667, 0.1306], ["N", 0.8333, 0.5, 0.1306], ["N", 0.0, 0.8333, 0.1306], ["N", 1.0, 0.3333, 0.1306], ["Ga", 0.1667, 0.6667, 0.1744], ["Ga", 0.3333, 1.0, 0.1744], ["Ga", 0.1667, 0.1667, 0.1744], ["Ga", 0.3333, 0.5, 0.1744], ["Ga", 0.5, 0.8333, 0.1744], ["Ga", 0.5, 0.3333, 0.1744], ["Ga", 0.6667, 0.6667, 0.1744], ["Ga", 0.8333, 1.0, 0.1744], ["Ga", 0.6667, 0.1667, 0.1744], ["Ga", 0.8333, 0.5, 0.1744], ["Ga", 0.0, 0.8333, 0.1744], ["Ga", 1.0, 0.3333, 0.1744], ["N", 0.0, 0.5, 0.1888], ["N", 0.1667, 0.8333, 0.1888], ["N", 0.0, 0.0, 0.1888], ["N", 0.1667, 0.3333, 0.1888], ["N", 0.3333, 0.6667, 0.1888], ["N", 0.3333, 0.1667, 0.1888], ["N", 0.5, 0.5, 0.1888], ["N", 0.6667, 0.8333, 0.1888], ["N", 0.5, 0.0, 0.1888], ["N", 0.6667, 0.3333, 0.1888], ["N", 0.8333, 0.6667, 0.1888], ["N", 0.8333, 0.1667, 0.1888], ["Ga", 0.0, 0.5, 0.2326], ["Ga", 0.1667, 0.8333, 0.2326], ["Ga", 0.0, 0.0, 0.2326], ["Ga", 0.1667, 0.3333, 0.2326], ["Ga", 0.3333, 0.6667, 0.2326], ["Ga", 0.3333, 0.1667, 0.2326], ["Ga", 0.5, 0.5, 0.2326], ["Ga", 0.6667, 0.8333, 0.2326], ["Ga", 0.5, 0.0, 0.2326], ["Ga", 0.6667, 0.3333, 0.2326], ["Ga", 0.8333, 0.6667, 0.2326], ["Ga", 0.8333, 0.1667, 0.2326], ["N", 0.1667, 0.6667, 0.2469], ["N", 0.3333, 1.0, 0.2469], ["N", 0.1667, 0.1667, 0.2469], ["N", 0.3333, 0.5, 0.2469], ["N", 0.5, 0.8333, 0.2469], ["N", 0.5, 0.3333, 0.2469], ["N", 0.6667, 0.6667, 0.2469], ["N", 0.8333, 1.0, 0.2469], ["N", 0.6667, 0.1667, 0.2469], ["N", 0.8333, 0.5, 0.2469], ["N", 0.0, 0.8333, 0.2469], ["N", 1.0, 0.3333, 0.2469], ["H", 0.3333, 1.0, 0.2698], ["H", 0.1667, 0.1667, 0.2698], ["H", 0.3333, 0.5, 0.2698], ["H", 0.5, 0.8333, 0.2698], ["H", 0.6667, 0.6667, 0.2698], ["H", 0.6667, 0.1667, 0.2698], ["H", 0.8333, 0.5, 0.2698], ["H", 0.0, 0.8333, 0.2698], ["H", 1.0, 0.3333, 0.2698], ["O", 0.3338, 0.1696, 0.9596], ["Zr", 0.3796, 0.3312, 0.9351], ["O", 0.6773, 0.8121, 0.9575], ["O", 0.663, 0.9626, 0.7264], ["Zr", 0.853, 0.848, 0.9296], ["O", 0.166, 0.8028, 0.9603], ["O", 0.1861, 0.3257, 0.9575], ["Hf", 0.8784, 0.3428, 0.8673], ["O", 0.9988, 0.1501, 0.7163], ["O", 0.1474, 0.0117, 0.7144], ["O", 0.1453, 0.4659, 0.7734], ["O", 0.2414, 0.3978, 0.7246], ["Hf", 0.4543, 0.0036, 0.8196], ["O", 0.3345, 0.9719, 0.8981], ["Zr", 0.7887, 0.3209, 0.9361], ["O", 0.0242, 0.1665, 0.7997], ["O", 0.7731, 0.9027, 0.846], ["Zr", 0.7722, 0.7221, 0.8605], ["O", 0.8858, 0.0267, 0.905], ["O", 0.3042, 0.6629, 0.6697], ["O", 0.2745, 0.6021, 0.8592], ["O", 0.8838, 0.4675, 0.9032], ["Zr", 0.6191, 0.0769, 0.7533], ["Zr", 0.7037, 0.9874, 0.8801], ["O", 0.1966, 0.3905, 0.8275], ["O", 0.609, 0.5433, 0.8513], ["O", 0.1799, 0.8194, 0.7302], ["Hf", 0.077, 0.6101, 0.7513], ["O", 0.6749, 0.3224, 0.6687], ["O", 0.4329, 0.008, 0.722], ["O", 0.5523, 0.612, 0.7372], ["Hf", 0.5295, 0.3368, 0.8609], ["O", 0.2655, 0.8389, 0.8363], ["O", 0.0484, 0.3328, 0.8909], ["O", 0.0798, 0.9381, 0.8545], ["O", 0.4048, 0.2317, 0.729], ["Zr", 0.6497, 0.6323, 0.6952], ["O", 0.1768, 0.7078, 0.9062], ["O", 0.8357, 0.8148, 0.7192], ["O", 0.629, 0.0305, 0.799], ["O", 0.9952, 0.4778, 0.6694], ["Hf", 0.504, 0.6806, 0.9312], ["O", 0.4944, 0.5161, 0.9585], ["O", 0.378, 0.6713, 0.793], ["O", 0.7254, 0.3707, 0.8481], ["O", 0.6743, 0.4766, 0.7174], ["O", 0.1722, 0.3285, 0.6694], ["Hf", 0.1919, 0.5694, 0.816], ["Hf", 0.9988, 0.6647, 0.927], ["O", 0.8105, 0.1283, 0.6685], ["Zr", 0.5043, 0.177, 0.694], ["O", 0.4962, 0.3091, 0.9033], ["Hf", 0.8161, 0.0502, 0.8095], ["Zr", 0.2468, 0.0177, 0.7545], ["O", 0.6199, 0.3182, 0.7872], ["O", 0.6733, 0.7762, 0.8991], ["O", 0.3672, 0.7039, 0.9583], ["O", 0.8602, 0.7, 0.8978], ["Zr", 0.8296, 0.4283, 0.7027], ["O", 0.9794, 0.025, 0.9584], ["Zr", 0.3676, 0.5646, 0.7577], ["Hf", 0.163, 0.4807, 0.6926], ["O", 0.4637, 0.9951, 0.6685], ["Zr", 0.5601, 0.4071, 0.7574], ["O", 0.8703, 0.2115, 0.9577], ["Hf", 0.8027, 0.4797, 0.8074], ["Hf", 0.3193, 0.8303, 0.6975], ["O", 0.4657, 0.1511, 0.8429], ["Zr", 0.093, 0.844, 0.8166], ["Zr", 0.8146, 0.9962, 0.6962], ["O", 0.3219, 0.2806, 0.8506], ["O", 0.8334, 0.6607, 0.6704], ["O", 0.3926, 0.4076, 0.7803], ["O", 0.674, 0.8129, 0.6712], ["O", 0.5239, 0.9261, 0.8545], ["O", 0.066, 0.9015, 0.9185], ["O", 0.2329, 0.0519, 0.8021], ["O", 0.6791, 0.2448, 0.7243], ["O", 0.132, 0.6981, 0.7922], ["Zr", 0.2337, 0.2428, 0.8055], ["O", 0.0281, 0.857, 0.7723], ["O", 0.1996, 0.2115, 0.9054], ["Zr", 0.0317, 0.2584, 0.7554], ["O", 0.4162, 0.0141, 0.7752], ["O", 0.6555, 0.3403, 0.96], ["O", 0.1804, 0.1779, 0.7578], ["O", 0.7126, 0.5774, 0.7812], ["Zr", 0.2142, 0.213, 0.705], ["Zr", 0.24, 0.3992, 0.8727], ["O", 0.8957, 0.4828, 0.7703], ["O", 0.7418, 0.1826, 0.9], ["O", 0.9784, 0.9647, 0.6701], ["O", 0.3423, 0.1849, 0.6708], ["O", 0.9652, 0.5026, 0.9573], ["O", 0.5078, 0.0142, 0.961], ["O", 0.8694, 0.7035, 0.9576], ["O", 0.8186, 0.1523, 0.8482], ["O", 0.8898, 0.6886, 0.8263], ["O", 0.4746, 0.8309, 0.9087], ["Hf", 0.3319, 0.793, 0.8751], ["O", 0.2712, 0.65, 0.7258], ["Zr", 0.822, 0.7676, 0.7639], ["Zr", 0.02, 0.1949, 0.931], ["Zr", 0.3495, 0.8792, 0.9387], ["O", 0.834, 0.1686, 0.7673], ["O", 0.0017, 0.4148, 0.7236], ["O", 0.3839, 0.5046, 0.9055], ["O", 0.1646, 0.8224, 0.67], ["Hf", 0.0107, 0.8198, 0.6971], ["O", 0.9808, 0.4719, 0.8313], ["Hf", 0.1932, 0.0294, 0.8899], ["O", 0.7726, 0.8812, 0.7853], ["O", 0.9489, 0.6274, 0.7187], ["O", 0.5029, 0.5075, 0.6688]]}, "definitions": "The barrier for holes is the channel's valence edge less the insulator's, and that for electrons is the insulator's conduction edge less the channel's. By our own rule, the glass's valence edge passes over one filled level for every 20 anions, which in oxides usually puts it 0.2 to 0.7 eV under the highest, and with nitrogen can put it further. Its conduction edge passes over up to as many empty levels that are spread over fewer than ten atoms.", "run_times": ["r²SCAN and HSE06 on the channel's crystal (4 atoms): 11 s on 16 vCPUs (Intel Xeon).", "melt, quench and vibrations of the glass with PET-MAD, 6 runs (99 atoms): 1,718 to 1,877 s each on 4 vCPUs (AMD EPYC).", "r²SCAN relaxation of the glass in the DFT code, 6 runs (99 atoms): 141 to 843 s each on 16 vCPUs (AMD EPYC, Intel Xeon).", "levels of the glass in the DFT code, once with HSE06 and twice with dielectric-dependent PBE0, 6 runs (99 atoms): 269 to 452 s each on 16 vCPUs (AMD EPYC).", "melt and quench of the insulator on the channel with PET-MAD, 10 runs (282 atoms): 961 to 1,487 s each on 16 vCPUs (AMD EPYC).", "r²SCAN relaxation of the stack in the DFT code, 10 runs (372 atoms): 324 to 933 s each on 16 vCPUs (Intel Xeon)."]}